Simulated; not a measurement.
{"formula": "Rh2AuSn", "space_group": "Fm-3m", "property": "relaxed structure and formation energy", "method": {"name": "r²SCAN", "program": "dft", "known_error": "On alloys and other crystals with few anions or none in our tests, it missed measured formation enthalpies by 0.05 eV per atom and volumes by 1.5% on average. Its competing phases and elements may have used any of our builds. Put on one zero, their energies agreed within 0.13 meV per atom in nine of ten, but about one magnetic run in fifty ended in another state."}, "notes": ["A learned potential took the relaxation's first steps, and DFT finished it. No distortion of lower symmetry was looked for, except any that an order of spins or orbitals brings, so the crystal may be unstable against one.", "The values with spin–orbit coupling rest on a further run, with no atom moved. All the others leave it out.", "The hull is built from a list of measured and predicted phases of these elements, in the same method. Most of those were relaxed by a learned potential and then loosely by DFT, which in a few left the potential's cell as it was.", "In our tests the cohesive energies of 22 transition metals missed by 0.4 eV per atom on average, and a compound carries its elements' errors in proportion.", "The states at the Fermi level are averaged over about 0.1 eV.", "The formation energy is relative to fcc Rh, fcc Au and grey Sn.", "Our list of phases has no other structure of this formula, so none was compared.", "r²SCAN puts grey tin, the reference for Sn, about 0.1 eV per atom too far below white tin, the metal (against the real difference in Mehl et al., arXiv:2010.07168). So a metal's formation energy can be about 0.1 eV too high for each Sn atom, as our fit to measured intermetallics also finds, with a wide scatter. That changes its energy above the hull only where elemental Sn is a competing phase."], "structure": {"cell": {"a": 6.357}, "sites": [["Rh", "8c", 0.25, 0.25, 0.25], ["Au", "4a", 0, 0, 0], ["Sn", "4b", 0.5, 0.5, 0.5]], "relaxed_in": "r²SCAN", "before_relaxation": {"source": "a calculated one from the Alexandria database", "space_group": "Fm-3m", "cell": {"a": 6.42}, "sites": [["Rh", "8c", 0.25, 0.25, 0.25], ["Au", "4a", 0, 0, 0], ["Sn", "4b", 0.5, 0.5, 0.5]]}}, "values": {"formation_energy_eV_per_atom": -0.242, "energy_above_hull_meV_per_atom": 38, "cohesive_energy_eV_per_atom": 4.63, "band_gap_eV": 0.0, "states_at_fermi_level_per_eV_per_atom": 0.31, "unenhanced_sommerfeld_coefficient_mJ_per_K2_per_mol_of_atoms": 0.73, "density_g_per_cm3": 13.48, "volume_Å3_per_atom": 16.06, "magnetic_order": "none", "formation_energy_with_spin_orbit_eV_per_atom": -0.246, "band_gap_with_spin_orbit_eV": 0.0, "states_at_fermi_level_with_spin_orbit_per_eV_per_atom": 0.28, "dimensions_of_bonding": 3, "is_polar": false, "nearest_neighbours_Å": {"Rh–Au": 2.75, "Rh–Sn": 2.75}, "neighbours": {"Rh": "4 Sn at 2.75 Å, 4 Au at 2.75 Å and 6 Rh at 3.18 Å", "Au": "8 Rh at 2.75 Å and 6 Sn at 3.18 Å", "Sn": "8 Rh at 2.75 Å and 6 Au at 3.18 Å"}, "lowest_mixture_of_other_formulas": [{"formula": "Rh2Sn", "space_group": "Pnma", "share_of_atoms": 0.75, "formation_energy_eV_per_atom": -0.373, "structure_is_from": "the Materials Project"}, {"formula": "Au", "share_of_atoms": 0.25}], "energy_above_that_mixture_meV_per_atom": 38}, "notes_on_the_results": {"notes": ["The relaxed crystal is itself among the listed phases, one built by analogy with a form of Rh₂CuSn.", "No lower state came from starting with parallel spins."]}, "run_times": {"relaxation_and_ground_state": ["The learned potential PET-MAD, first guess at the structure, which DFT may not use (4 atoms): 11 s on 4 vCPUs (AMD EPYC).", "r²SCAN single point, 4 runs (4 atoms): from 3 s to 7 s (both of those: 8×8×8 k-mesh, spin-polarised, light settings) on 4 vCPUs (AMD EPYC), summing to 21 s.", "r²SCAN relaxation, 2 runs (4 atoms): 5 s (8×8×8 k-mesh, 5 steps) and 13 s (15×15×15 k-mesh, 4 steps) on 4 vCPUs (AMD EPYC).", "r²SCAN single point with band energies (4 atoms, 9×9×9 k-mesh, bands at 132 k-points): 5 s on 4 vCPUs (AMD EPYC).", "r²SCAN single point with density of states (4 atoms, 13×13×13 k-mesh): 12 s on 4 vCPUs (AMD EPYC).", "r²SCAN+SOC single point with density of states (4 atoms, 13×13×13 k-mesh): 12 s on 16 vCPUs (AMD EPYC).", "Together these used 7.7 vCPU-minutes."]}}